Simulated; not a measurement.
{"formula": "Hf4CuGa3", "space_group": "Pmm2", "property": "optical response and colour of a metal", "method": {"name": "r²SCAN", "program": "dft", "known_error": "In our tests on 21 metals, its reflectance near 633 nm missed the measured one by 4 percentage points in the median, but by 19 to 28 in copper, TiN and AuAl₂, and in an earlier test by 38 in VN."}, "notes": ["The spectrum is that of independent particles, without local fields or spin–orbit coupling. The free electrons' damping isn't calculated, but taken as 0.1 eV. The transitions between bands are smeared by 0.1 eV, and their lifetimes, which would smooth peaks and dips, are left out.", "A reflectance is a flat surface's at normal incidence, and the colour is that of its mirror reflection in daylight. They and ε are means over polarisations. The film is free-standing and has that mean ε, and the sunlight is AM1.5G. The sphere is far smaller than the wavelength, and a value for a range is a mean over photon energy.", "The lowest plasmon is taken as the first energy at which ε₁ rises through zero with an ε₂ under 2, or under 5 if that zero is sharp. The strongest peak of energy loss can lie far higher. Over 8 eV ε₁ often grazes zero, so the plasmon can be many eV wide, and another zero could have counted. Its energy hasn't been tested against measurement."], "structure": {"cell": {"a": 3.807, "b": 3.782, "c": 10.09}, "sites": [["Hf", "1a", 0, 0, 0], ["Hf", "1b", 0, 0.5, 0.2957], ["Hf", "1c", 0.5, 0, 0.5043], ["Hf", "1d", 0.5, 0.5, 0.7925], ["Cu", "1a", 0, 0, 0.7281], ["Ga", "1b", 0, 0.5, 0.5721], ["Ga", "1c", 0.5, 0, 0.2286], ["Ga", "1d", 0.5, 0.5, 0.0684]], "relaxed_in": "r²SCAN", "starting_structure": "a calculated one from the Alexandria database"}, "values": {"unscreened_plasma_energy_of_free_electrons_eV": 3.87, "least_unscreened_plasma_energy_over_polarisations_eV": 2.9, "polarisation_of_plasmon_and_onset": "along b", "lowest_plasmon_eV": 15.46, "interband_onset_eV": null, "reflectance_percent": {"450 nm": 34, "550 nm": 43, "633 nm": 52, "650 nm": 54}, "permittivity_at_633_nm": {"ε1": -3.8, "ε2": 12}, "interband_ε2": {"0.5 eV": 46, "0.75 eV": 40, "1 eV": 29, "1.25 eV": 24, "1.5 eV": 18, "2 eV": 11, "3 eV": 9.2, "5 eV": 9.5}, "plasmonic_quality_−ε1/ε2_at_633_nm": 0.33, "colour_CIELAB": {"L*": 72, "a*": 5, "b*": 11, "C*": 12}, "sunlight_absorbed_by_an_opaque_piece_percent": 46, "daylight_through_a_10_nm_film_percent": 42, "width_of_hyperbolic_range_eV": 0.0, "absorption_of_a_small_sphere_in_water_um2_per_um3": {"400 to 700 nm": 20, "700 to 1350 nm": 6.7}, "mean_interband_ε2_from_800_to_2500_nm": 31}, "ground_state": {"method": "r²SCAN", "program": "dft", "energy_above_hull_meV_per_atom": 47, "magnetic_order": "none"}, "notes_on_the_results": {"notes": ["The free electrons' plasma energy is 3.87 eV (3.5 along a, 4.9 along b and 2.9 along c). The plasmon is given for light polarised along b, where the crystal conducts best. That polarisation's ε₁ first rises through zero at 2.02 eV, but with an ε₂ of 9.4 that is too damped to count as a plasmon. The lowest zero that is sharp, or has little loss, is the plasmon at 15.46 eV.", "Up to 8 eV, the mean ε₂ of the transitions between bands has a local peak of 11 at 5.6 eV. For light polarised along b, the ε₂ of the transitions between bands is already over 1 at 0.3 eV, the lowest energy that is looked at, so no onset is given. A clear window, in which it stays under 1 just above the plasmon, is looked for only where the plasmon lies under 5 eV.", "At 633 nm, by axis, ε is −5.1 + 12i along a, −0.87 + 9.5i along b and −5.5 + 13i along c. Depending on the polarisation, it reflects 56% along a, 43% along b and 57% along c, a contrast of 13 points by the unrounded values.", "Between 0.5 and 5 eV, a small sphere of it in water absorbs with its most prominent peak at 2.36 eV, where its cross-section for each volume is 25 μm² per μm³ and ε is −2.5 + 6.7i for the polarisation that absorbs most. By 5 eV that cross-section has risen further, to 36. The sphere's plasmon needs ε₁ near −3.5 and a small ε₂.", "From 5.64 eV to 6.27 eV, ε₁ is negative for one polarisation and positive for another, and that is the widest of several such stretches. But to count as hyperbolic it has to be larger in size than ε₂ in both, and no such range is 0.05 eV wide. Within that stretch it comes nearest at 5.88 eV, where ε is −0.18 + 9.9i along a, −1.3 + 10i along b and 3.2 + 12i along c."]}, "run_times": {"this_property": ["r²SCAN single point with independent-particle optics (8 atoms, 384 k-points, 192-point k-mesh for the optics, 147 bands, k·p interpolation between the k-points): 1.8 min on 4 vCPUs (AMD EPYC)."]}}